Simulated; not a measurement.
{"formula": "SrCuO2", "space_group": "Cmcm", "property": "barrier to an ion's migration", "of": {"ion": "O", "charge": -2, "mechanism": "vacancy", "path": "the easiest that leads in all three directions"}, "method": {"name": "r²SCAN in a supercell, on paths from nudged elastic bands in the learned potential PET-OMat", "program": "The DFT code, with UPET 0.3.1 and ASE 3.30 for the paths"}, "notes": ["Those differ slightly, which adds to the error of any difference between the runs, and can by itself fail a check.", "The barrier is the least energy, above the lowest form of one isolated vacancy, at which the hops that were found join into one network in three directions. The energy to make the vacancy, its binding to other defects, and zero-point motion are left out.", "The supercell has 64 atoms and repeats every 9.7 Å, with the crystal's lattice held. The vacancy is made by removing O²⁻, against a uniform background charge, so no polaron goes with it.", "The potential's own values and the size corrections come from structures that the learned potential PET-OMat relaxed and DFT didn't. The potential was trained on PBE, and has no notion of charge.", "Each energy has its own size correction, for the strain between the defect and its periodic copies, which the potential finds in a cell of 320 atoms. By a sum over point charges, the charge's interaction with its copies makes the barrier too high by about 0.8 eV divided by the static permittivity, which wasn't calculated.", "An element's sites are numbered in the order in which the structure lists them.", "Fixed settings of the search for hops, unless a run says otherwise: BFGS relaxes the defect's forms to 0.015 eV/Å or for 150 steps, whichever comes first. A band starts with 5 to 9 images between its ends, and has springs of 1 eV/Å² and the improved tangent. FIRE moves it to 0.3 eV/Å or for 25 steps, and then, with its top image climbing and looser limits for the others, to 0.04 eV/Å or for 80 steps. A band that passes a resting place is split there. A top image that hasn't settled is then moved on its own, by BFGS. A hop is given up if its ends relax to other places, if over 0.12 eV/Å is left on its top image, or if an atom jumps over 2.2 Å between images. In a larger cell BFGS relaxes each form and saddle to 0.01 eV/Å or for 110 steps, with a saddle kept from moving along its band. Any band still running 120 minutes into the search is stopped, and so is any relaxation at 180 minutes.", "Fixed settings of DFT's correction of a hop: it takes up to 10 quasi-Newton steps, which start from the potential's force constants and move no atom over 0.2 Å. They end once the next is predicted to change the energy by under 0.02 eV, or 0.06 after the last that is allowed, and that change is added. A saddle whose first forces reach 0.15 eV/Å (rms) is also tested by a step off it, if any step is left.", "The remaining notes are on the crystal's structure and ground state.", "r²SCAN can choose the wrong magnetic order, or give one to a crystal that really has none."], "caution": "Some of these results are doubtful; see the notes after them.", "structure": {"cell": {"a": 3.591, "b": 16.225, "c": 3.913}, "sites": [["Sr", "4c", 0, 0.168, 0.25], ["Cu", "4c", 0, 0.4385, 0.25], ["O", "4c", 0, 0.3211, 0.25], ["O", "4c", 0, 0.5554, 0.25]], "relaxed_in": "r²SCAN", "starting_structure": "a calculated one from the Materials Project"}, "values": {"barrier_in_all_three_directions_eV": 3.46, "hops_calculated_in_DFT": [{"between": "O1 and O1", "length_Å": 3.52, "saddle_above_the_lowest_form_eV": 3.46}], "neighbours_of_the_moving_ion": {"at_the_limiting_saddle": "2 Sr at 2.24 Å, 2 more Sr at 2.62 to 2.98 Å and 4 O at 3.01 to 3.51 Å", "nearest_other_atom_there": "Sr at 3.44 Å", "nearest_Sr_there_had_they_not_moved": "1.90 to 1.94 Å", "nearest_Sr_when_it_is_on_its_lattice_site": "5 at 2.48 to 2.66 Å"}, "size_correction_in_the_barrier_eV": 0.03, "by_the_learned_potential_alone": {"barrier_in_all_three_directions_eV": 3.36, "energies_along_the_limiting_hop_without_size_correction_eV": [1.78, 2.02, 2.64, 3.15, 3.34, 3.15, 2.61, 2.01, 1.78], "limiting_hop_bows_by_Å": 0.3}}, "ground_state": {"method": "r²SCAN", "program": "dft", "energy_above_hull_meV_per_atom": 0, "magnetic_order": "antiferromagnetic"}, "notes_on_the_results": {"notes": ["As the potential relaxes it, without DFT, the vacancy is lowest at O2. It is 1.76 eV higher at O1.", "The path also needs 2 other kinds of hop, with lower saddles, which this calculation left to the potential.", "The supercell's net moment is 0.0 μB with the vacancy at rest, and 0.0 at the saddle. Each was started from one pattern of spins, and other states of the spins or orbitals, which weren't searched, could shift the barrier.", "On the potential's vacancy and saddle, r²SCAN found forces of 0.34 eV/Å (rms). Relaxing them in r²SCAN moved atoms by up to 0.12 Å. That took 3 steps for the vacancy and 2 steps for the saddle.", "The easiest path, which crosses the crystal along a, takes 1.32 eV, by a calculation that rests partly on structures which only the potential relaxed.", "The potential's own barrier is rough, as any over 3 eV is, since a potential learns few cells that are so squeezed. To the potential this lattice is squeezed, with a mean pressure of 3.3 GPa, which can shift its own values. PET-OMat takes no spins as input, and learned mostly from parallel ones.", "In the supercell the potential has 0.97 eV for the saddle that limits its own easiest path, and on the same structures, with no atom moved, a second potential, MACE-MPA-0, has 1.05 eV.", "The search follows a limited number of forms and hops, and can miss a lower path. Of 11 candidate hops, 9 were followed to a saddle.", "The remaining notes are on the crystal's structure and ground state.", "Without a U, the gap in r²SCAN of a compound with moments on an open d shell can be several times too narrow."]}, "run_times": {"this_property": ["The learned potential PET-OMat, relaxations and nudged elastic bands for a vacancy's hops (63 atoms, at least 9 paths, minima and saddles relaxed again with 319 atoms): 8.0 min on 16 vCPUs (Intel Xeon).", "The learned potential PET-OMat, finite-difference Hessian to precondition DFT's steps, 2 runs (63 atoms): 41 to 51 s each on 4 vCPUs (AMD EPYC).", "r²SCAN single point, with its SCF unconverged (63 atoms, 1 k-point, spin-polarised, charged cell): 14 min on 4 vCPUs (Intel Xeon).", "r²SCAN single point, 2 runs (63 atoms, 1 k-point, spin-polarised, charged cell): 2.9 to 3.5 min each on 16 vCPUs (AMD EPYC).", "r²SCAN single point, 2 runs (63 atoms, 1 k-point, spin-polarised, charged cell): 6.9 to 7.5 min each on 4 vCPUs (Intel Xeon).", "r²SCAN single point, 4 runs (63 atoms, 1 k-point, spin-polarised, charged cell): 31 to 37 s each on 4 vCPUs (AMD EPYC), summing to 2.3 min.", "Together these used 6.0 vCPU-hours."]}}